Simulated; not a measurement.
{"formula": "BaZn3F9", "space_group": "P6/mmm", "property": "orbital make-up of the electronic states", "method": {"name": "r²SCAN, with Löwdin's projections of the states", "program": "our DFT code", "known_error": "In our tests on 61 crystals, our DFT code and VASP agreed within 0.05 eV on a centre and 1 point on a share nine times in ten, but another choice of orbitals often changes a share by 10 to 60% of itself, and typically moves a centre by 0.1 eV, or by 0.3 for an early metal's d and 0.7 for a metal's p."}, "notes": ["Our DFT code projects the states on free atoms' orbitals, made orthogonal by Löwdin's method, and our own script averages over energy, so counts and shares are approximate.", "The remaining notes are on the crystal's structure and ground state.", "Without a U, r²SCAN can turn an insulating oxide or halide with moments into a metal.", "r²SCAN can give a metal moments that are too large, or that the real one lacks, and can choose the wrong order."], "caution": "The crystal's structure or ground state is in some doubt; see the notes after the results.", "values": {"filled_shells": null, "shares_at_the_fermi_level_percent": null}, "structure": {"cell": {"a": 7.319, "c": 3.859}, "sites": [["Ba", "1a", 0, 0, 0], ["Zn", "3g", 0.5, 0, 0.5], ["F", "3f", 0.5, 0, 0], ["F", "6m", 0.1907, 0.3814, 0.5]], "relaxed_in": "r²SCAN", "starting_structure": "a calculated one from the Alexandria database"}, "ground_state": {"method": "r²SCAN", "program": "our DFT code", "energy_above_hull_meV_per_atom": 100, "magnetic_order": "ferromagnetic", "kind_of_order_is_decided_in_this_method": false}, "notes_on_the_results": {"notes": ["A run for this analysis departs from the ground state's: a moment differs by 0.31 μB. So one of the two isn't converged, or they are in different states. For that reason its figures, which follow, don't count as the crystal's values. Filled states per atom, of the shells that this analysis covers, with their centre, and in brackets their mean energies around the 10% and the 90% mark: Ba 5p, 6.0 electrons at −11.31 eV (−11.71 to −11.20); Zn 3d, 9.8 electrons at −3.78 eV (−5.40 to −1.37); F 2p, 5.8 electrons at −2.70 eV (−5.31 to −1.11). Energies are from the Fermi level, and states are counted down to −12 eV, or −17 for Ba 5p and Zn 3d. A shell may have gaps between its marks, and a little weight in a distant band can pull either one far out.", "A run for this analysis departs from the ground state's: a moment differs by 0.31 μB. So one of the two isn't converged, or they are in different states. For that reason its figures, which follow, don't count as the crystal's values. States at the Fermi level, per eV and per atom of each element: Ba 5d 0.003, Zn 3d 0.521 and F 2p 0.310. So the states there are 35% Zn 3d, 63% F 2p and 1% in other orbitals. All the states, of both spins, per eV and atom: 0.339 at the Fermi level. Below it they average 0.375 over 0.3 eV and 0.766 over 1.5 eV, and above it 0.184 and 0.052. Within 1.5 eV of the Fermi level, and averaged over about 0.1 eV, that density is highest (2.08) at −1.40 eV, and stays above half of that from −2.93 to −1.18 eV, which reaches beyond those 1.5 eV. It is lowest (0.000) at the upper end of that range.", "The remaining notes are on the crystal's structure and ground state.", "The magnetic order is undecided, since no order with opposed spins was tried.", "The ground state's Fermi level lies about 0.4 eV below a gap of about 4.4 eV, with 1 hole between them for every 13 atoms."]}, "run_times": {"this_property": ["Our DFT code, r²SCAN single point with density of states, 4 runs (13 atoms, 2,057-point k-mesh for the density of states, spin-polarised): from 35 s (324 k-points) to 97 s (1,134 k-points) on 16 vCPUs (Intel Xeon), summing to 4.3 min.", "Of these, the runs added for the analysis of the shells (methods run: r²SCAN) used 37 vCPU-minutes.", "Of these, the runs added for the analysis of the Fermi level (methods run: r²SCAN) used 32 vCPU-minutes.", "A calculation may also rest on runs that weren't added for it."]}}